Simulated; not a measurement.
{"formula": "BiMnO4", "space_group": "I4_1/amd", "property": "shifts of the vibrations at Γ with pressure", "method": {"name": "harmonic modes at Γ, from force constants by displacements in r²SCAN+U, in cells with 2% less and more volume, with the shape and atoms relaxed, in the same magnetic order", "program": "The DFT code, with our own scripts for the modes and their slopes", "known_error": "In our only test on a metal, Sb, the slope was nearly twice the measured one, while in 14 insulators without moments, half of 62 measured slopes, all under 10 cm⁻¹ per GPa, were met within 0.4."}, "notes": ["A Grüneisen parameter is −d ln ν/d ln V, and a slope is that times the frequency over the bulk modulus, both at zero pressure and 0 K.", "A line whose frequency is imaginary or zero is given no shift.", "In our tests, two codes' Grüneisen parameters differed by up to 0.15 for lines above 170 cm⁻¹, and mostly by up to 0.4 for those from 90 to 150, and none under 90 was compared. For a line near 90 cm⁻¹ that pressure softens fast, they were −5.9 and −4.4.", "In our tests on 20 non-magnetic metals in r²SCAN, 1.5 times the k-points along each axis changed the highest line's Grüneisen parameter by 3% or less in 18, and by 10 and 14% in the other two.", "A negative frequency is an imaginary one.", "The k-points can move a metal's low modes far: in our tests a denser mesh raised one by half in one metal, and made a large imaginary one real in another.", "The vibrations are calculated without spin–orbit coupling, which can shift them with such heavy atoms.", "The remaining notes are on the crystal's structure and ground state.", "r²SCAN+U can choose the wrong magnetic order, or give one to a crystal that really has none."], "caution": "Some of these results are doubtful; see the notes after them.", "values": {"highest_mode_slope_cm-1_per_GPa": 4.0, "highest_mode_gruneisen_parameter": 0.55, "least_gruneisen_parameter_of_modes_from_50_cm-1": null, "modes": [{"frequency_cm-1": -39, "symmetry": "A2u", "allowed_in": "infrared", "gruneisen_parameter": null, "slope_cm-1_per_GPa": null, "kinetic_energy_and_motion": "O 67%, Bi 29%; stretches Bi–O"}, {"frequency_cm-1": 53, "symmetry": "B1g", "allowed_in": "Raman", "gruneisen_parameter": 13.0, "slope_cm-1_per_GPa": 6.3, "kinetic_energy_and_motion": "Bi 97%"}, {"frequency_cm-1": 63, "symmetry": "B1u", "allowed_in": "neither Raman nor infrared", "gruneisen_parameter": -15.1, "slope_cm-1_per_GPa": -8.6, "kinetic_energy_and_motion": "O 100%; turns MnO₄ groups"}, {"frequency_cm-1": 81, "symmetry": "Eg", "allowed_in": "Raman", "gruneisen_parameter": 4.7, "slope_cm-1_per_GPa": 3.5, "kinetic_energy_and_motion": "Bi 98%"}, {"frequency_cm-1": 105, "symmetry": "Eu", "allowed_in": "infrared", "gruneisen_parameter": 7.3, "slope_cm-1_per_GPa": 7.0, "kinetic_energy_and_motion": "Bi 36%, Mn 33%, O 31%; shifts MnO₄ groups"}, {"frequency_cm-1": 116, "symmetry": "Eg", "allowed_in": "Raman", "gruneisen_parameter": 0.4, "slope_cm-1_per_GPa": 0.4, "kinetic_energy_and_motion": "O 65%, Mn 34%; shifts MnO₄ groups"}, {"frequency_cm-1": 161, "symmetry": "A2g", "allowed_in": "neither Raman nor infrared", "gruneisen_parameter": -1.1, "slope_cm-1_per_GPa": -1.6, "kinetic_energy_and_motion": "O 100%; turns MnO₄ groups"}, {"frequency_cm-1": 198, "symmetry": "B1g", "allowed_in": "Raman", "gruneisen_parameter": 1.85, "slope_cm-1_per_GPa": 3.3, "kinetic_energy_and_motion": "O 69%, Mn 31%; shifts MnO₄ groups"}, {"frequency_cm-1": 214, "symmetry": "Eg", "allowed_in": "Raman", "gruneisen_parameter": 1.52, "slope_cm-1_per_GPa": 3.0, "kinetic_energy_and_motion": "O 71%, Mn 28%; turns MnO₄ groups"}, {"frequency_cm-1": 218, "symmetry": "B2g", "allowed_in": "Raman", "gruneisen_parameter": -0.89, "slope_cm-1_per_GPa": -1.8, "kinetic_energy_and_motion": "O 100%; bends MnO₄ groups"}, {"frequency_cm-1": 229, "symmetry": "Eu", "allowed_in": "infrared", "gruneisen_parameter": 0.83, "slope_cm-1_per_GPa": 1.7, "kinetic_energy_and_motion": "O 99%; turns MnO₄ groups"}, {"frequency_cm-1": 270, "symmetry": "Eu", "allowed_in": "infrared", "gruneisen_parameter": -0.58, "slope_cm-1_per_GPa": -1.4, "kinetic_energy_and_motion": "O 81%, Mn 19%; bends MnO₄ groups"}, {"frequency_cm-1": 299, "symmetry": "A1u", "allowed_in": "neither Raman nor infrared", "gruneisen_parameter": 0.17, "slope_cm-1_per_GPa": 0.5, "kinetic_energy_and_motion": "O 100%; bends MnO₄ groups"}, {"frequency_cm-1": 334, "symmetry": "A1g", "allowed_in": "Raman", "gruneisen_parameter": null, "slope_cm-1_per_GPa": null, "kinetic_energy_and_motion": "O 100%; bends MnO₄ groups"}, {"frequency_cm-1": 349, "symmetry": "Eg", "allowed_in": "Raman", "gruneisen_parameter": 0.3, "slope_cm-1_per_GPa": 0.9, "kinetic_energy_and_motion": "O 94%; bends MnO₄ groups"}, {"frequency_cm-1": 365, "symmetry": "A2u", "allowed_in": "infrared", "gruneisen_parameter": 0.93, "slope_cm-1_per_GPa": 3.1, "kinetic_energy_and_motion": "Mn 51%, O 43%; bends MnO₄ groups"}, {"frequency_cm-1": 379, "symmetry": "B1g", "allowed_in": "Raman", "gruneisen_parameter": 0.9, "slope_cm-1_per_GPa": 3.1, "kinetic_energy_and_motion": "O 55%, Mn 42%; bends MnO₄ groups"}, {"frequency_cm-1": 394, "symmetry": "B2u", "allowed_in": "neither Raman nor infrared", "gruneisen_parameter": -0.31, "slope_cm-1_per_GPa": -1.1, "kinetic_energy_and_motion": "O 100%; bends MnO₄ groups"}, {"frequency_cm-1": 691, "symmetry": "Eu", "allowed_in": "infrared", "gruneisen_parameter": 0.72, "slope_cm-1_per_GPa": 4.5, "kinetic_energy_and_motion": "O 69%, Mn 31%; stretches Mn–O antisymmetrically"}, {"frequency_cm-1": 696, "symmetry": "Eg", "allowed_in": "Raman", "gruneisen_parameter": 0.69, "slope_cm-1_per_GPa": 4.4, "kinetic_energy_and_motion": "O 69%, Mn 30%; stretches Mn–O antisymmetrically"}, {"frequency_cm-1": 714, "symmetry": "A2u", "allowed_in": "infrared", "gruneisen_parameter": 0.75, "slope_cm-1_per_GPa": 4.9, "kinetic_energy_and_motion": "O 70%, Mn 29%; stretches Mn–O antisymmetrically"}, {"frequency_cm-1": 758, "symmetry": "B2u", "allowed_in": "neither Raman nor infrared", "gruneisen_parameter": 0.37, "slope_cm-1_per_GPa": 2.5, "kinetic_energy_and_motion": "O 100%; stretches Mn–O symmetrically"}, {"frequency_cm-1": 768, "symmetry": "B1g", "allowed_in": "Raman", "gruneisen_parameter": 0.95, "slope_cm-1_per_GPa": 6.6, "kinetic_energy_and_motion": "O 75%, Mn 25%; stretches Mn–O antisymmetrically"}, {"frequency_cm-1": 791, "symmetry": "A1g", "allowed_in": "Raman", "gruneisen_parameter": 0.55, "slope_cm-1_per_GPa": 4.0, "kinetic_energy_and_motion": "O 100%; stretches Mn–O symmetrically"}], "bulk_modulus_GPa": 110, "percent_change_of_axes_for_1_percent_of_volume": {"a": 0.46, "c": 0.09}}, "structure": {"origin_choice": 2, "cell": {"a": 7.245, "c": 6.39}, "sites": [["Bi", "4a", 0, 0.75, 0.125], ["Mn", "4b", 0, 0.25, 0.375], ["O", "16h", 0, 0.0726, 0.2011]], "relaxed_in": "r²SCAN+U (U = 1.7 eV on Mn)", "starting_structure": "a calculated one, made by putting other elements into a structure from the Materials Project or the Crystallography Open Database and relaxing it with the learned potential PET-OMat"}, "ground_state": {"method": "r²SCAN+U", "program": "dft", "energy_above_hull_meV_per_atom": 174, "magnetic_order": "ferromagnetic", "kind_of_order_is_decided_in_this_method": false}, "notes_on_the_results": {"notes": ["In frozen waves, with the same functional and other k-points, the mode nearest to the one at 39i cm⁻¹ lies at 25i, so that frequency is doubtful.", "The line at 334 cm⁻¹ moves too unevenly on the two sides to have a single slope. Squeezing and stretching give Grüneisen parameters of −0.30 and −1.00. Any other figure for such a line is the mean of the two sides', and counts as no value.", "If it's really a metal, free electrons largely hide the infrared lines.", "The lowest frequency is too near zero to tell whether the crystal would distort, since for such a vibration a real one under 60 cm⁻¹ can't be told from an imaginary one.", "Its harmonic spectrum, by frozen waves, has a mode of 25i cm⁻¹ at Γ, so the crystal may distort at 0 K, and all of this is for the undistorted structure. r²SCAN can invent an imaginary mode in a magnetic metal: in our test it gave a stable ferromagnet (hcp Co) a large one, in two programs.", "The remaining notes are on the crystal's structure and ground state.", "The magnetic order is undecided, since the lowest states are too close to rank with confidence.", "The gap depends on the order: in r²SCAN+U and on the same k-points, another state, with opposed spins and no net moment, has a gap of 0.41 eV.", "The crystal comes out as a metal with its U, which suits insulators: a U favours moments, and an order of charges or orbitals that would open a gap can be missed."]}, "run_times": {"this_property": ["r²SCAN+U relaxation in a fixed cell, 5 runs (12 atoms, 8×8×8 k-mesh, spin-polarised): from 20 s to 26 s (both of those: 4 steps) on 16 vCPUs (AMD EPYC), summing to 1.9 min.", "r²SCAN+U finite-difference Γ-point phonons with their ground state, 3 runs (12 atoms, 8×8×8 k-mesh, spin-polarised): 5.6 to 8.3 min each on 16 vCPUs, summing to 22 min.", "Together these used 6.3 vCPU-hours."]}}